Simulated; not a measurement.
{"formula": "TiCrSi", "space_group": "Pnma", "property": "plasma frequency and Fermi velocity", "method": {"name": "r²SCAN", "program": "The DFT code and BoltzTraP2 26.3.1", "known_error": "In our tests on 28 metals, its plasma frequencies missed the measured ones by 13% in the median and were mostly too high, most of all in the magnets Fe and FeSn, at 1.7 and 2.6 times the measured."}, "notes": ["BoltzTraP2 interpolated the bands from 212 irreducible k-points. The sums over the Fermi surface are at 300 K, without spin–orbit coupling. The plasma frequency is Drude's, unscreened. All electrons are taken to have one mean free path λ, which isn't calculated. Correlations that make electrons heavier are left out.", "These are the figures of the magnetic order that is given, and can change much with that order.", "The remaining notes are on the crystal's structure and ground state.", "r²SCAN puts the magnetic metals Cr, Fe and Co too low in energy beside many of their compounds, so one that has been made can seem unstable, most of all where that element is among its competing phases.", "r²SCAN can give a metal moments that are too large, or that the real one lacks, and can choose the wrong order."], "structure": {"cell": {"a": 6.469, "b": 3.402, "c": 7.705}, "sites": [["Ti", "4c", 0.0397, 0.25, 0.1681], ["Cr", "4c", 0.1295, 0.25, 0.5604], ["Si", "4c", 0.2546, 0.25, 0.8609]], "relaxed_in": "r²SCAN", "starting_structure": "a calculated one from the Open Quantum Materials Database"}, "values": {"plasma_frequency_eV": 2.6, "rms_fermi_velocity_1e5_m_per_s": 2.51, "resistivity_times_mean_free_path_1e-16_ohm_m2": 20.8, "lowest_plasma_frequency_eV": 1.02, "highest_plasma_frequency_eV": 4.19, "resistivity_times_mean_free_path_along_best_axis_1e-16_ohm_m2": 8.64, "resistivity_times_mean_free_path_along_worst_axis_1e-16_ohm_m2": 79.3}, "ground_state": {"method": "r²SCAN", "program": "dft", "energy_above_hull_meV_per_atom": 10, "magnetic_order": "antiferromagnetic"}, "notes_on_the_results": {"notes": ["The plasma frequency is 4.19 eV along b, 1.30 along c and 1.02 along a, with a root mean square of 2.60. On their own k-mesh, these sums have 0.58 states per eV and atom at the Fermi level.", "The resistivity times λ is 8.64 × 10⁻¹⁶ Ω m² along b, 62.7 along c and 79.3 along a, with a harmonic mean of 20.8."]}, "run_times": {"this_property": ["r²SCAN single point with band energies, 3 runs (12 atoms, 540 k-points, spin-polarised): from 29 s (bands at 212 k-points) to 1.9 min (bands at 320 k-points) on 16 vCPUs, summing to 3.0 min.", "BoltzTraP2, band interpolation and Boltzmann transport, 2 runs (12 atoms, 18 bands): 5 s (84 irreducible k-points) and 5 s (212 irreducible k-points) on 4 vCPUs (Intel Xeon).", "Together these used 49 vCPU-minutes."]}}